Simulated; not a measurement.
{"step": "Ti(CH3)Cl3* → Ti(CH3)Cl2* + Cl*", "covered_by": "Ti*, 24 in the cell, or 17.6 a nm²", "face": "C54-TiSi₂(111)", "about": "Part of a network of reactions for the thermal atomic layer deposition of TiSi2 on itself. The slab was cut from the crystal at rev-vdW-DF2's lattice (a = 4.805, b = 8.267, c = 8.541 Å), and is 6.9 Å thick, with its lowest 42% of atoms held and Si outermost. In rev-vdW-DF2 it had the lowest surface energy of 26 endings of 9 low-index faces that aren't polar, each in its smallest cell, at chemical potentials midway between those of the film's equilibria with its two neighbouring solids. In rev-vdW-DF2's tests of this slab with Cl, CO and an adatom, a finer k-mesh than the energies' moved an energy of adsorption by up to 0.01 eV (1.1%), a wider cell (where the site was the same) by 0.006 eV (0.5%), and more held layers by 0.04 eV (3.5%), where the percentages are of those energies' mean size. The film is taken to be this form of the crystal, though it may grow in another, or be amorphous.", "method": "Plane-wave PAW DFT in our DFT code. rev-vdW-DF2 made the structures and vibrations, from starts that learned potentials proposed, and r²SCAN+rVV10, optB88-vdW and RPBE are single points on those structures. optB88-vdW is close kin to rev-vdW-DF2, so their agreement shows little. RPBE has no dispersion, so it binds large fragments too weakly, to the slab and to each other. A star marks what is adsorbed. Energies are electronic, with no zero-point energy unless they say so. PET-MAD ran with D3 dispersion. The slab is Ti24Si48, with its lowest 30 atoms held, in a cell of 1.36 nm² by 25 Å, with a dipole correction. Its k-mesh is 2×2 shifted for structures and 3×3 for energies, which are extrapolated from a Gaussian smearing of 0.2 eV. Each energy had a search for lower electronic states. rev-vdW-DF2's also tested for a magnet, and the other methods have spin only where it found one. In a bond or a structure the slab's atoms are marked (s) and the layer's (l), and z is from the slab's highest atom under the layer alone. Atoms count as bonded within 1.22 times the sum of their covalent radii plus 0.1 Å, and hollows of different stacking aren't told apart. Wavenumbers are with the slab held still, so by the reduced mass the stretch of a bond to one of its atoms is too low, by up to about half where that atom is much the lighter. The layer is held still too, so the stretch of a heavy atom's bond to one of its light atoms can be several times too low. The layer serves as the surface. Its atoms stay near their places in the lowest arrangement found in which all touch the slab, and none of the slab's moves by over about 1.8 Å. Each energy is taken against that layer alone. Whatever the equation names is added to the whole layer. Whether such a layer would form, or last at a process's temperature, isn't tested here. Each reactant and product is at its lowest found, in a cell of its own with the whole layer.", "the_layer_alone_in_rev-vdW-DF2": {"copies_by_their_bonds": {"Ti to 2 Si": 6, "Ti to 1 Si": 6, "Ti to 4 Si and 2 Ti": 6, "Ti to 3 Si and 1 Ti": 6}, "contacts_of_bonding_length_between_copies": {"Ti–Ti": 78}, "it_rebuilds_the_face": "It moves atoms of the slab by up to about 0.9 Å."}, "search": "The learned potential PET-MAD began 18 scans and 40 guesses with the bonds half made, and refined the lowest. DFT tried 2 of its lowest paths, and a lower one may exist. Moves between sites are taken to be faster than the step.", "known_errors": ["Against 15 barriers of small molecules on Ru, Rh, Ir and NiAl, derived from measurements (three are those of functionals that match molecular beams, one of them RPBE), the mean absolute error was 0.41 eV (46% of the mean size) in rev-vdW-DF2, 0.50 (55%) in r²SCAN+rVV10, 0.35 (39%) in optB88-vdW and 0.16 (18%) in RPBE. On average rev-vdW-DF2 put the 7 from the gas 0.56 eV (77%) too low, the 5 splittings on the surface 0.29 eV (31%) too low and the 3 recombinations 0.28 eV (22%) too high. In rev-vdW-DF2, 29 differences between them of over 0.2 eV (0.87 on average) were 58% off, and 86% had the right sign. So rev-vdW-DF2 missed our pass mark (0.2 eV and 25%, with differences under 50% off and 85% right in sign). RPBE met it. Trends between faces are barely tested. No measured case had a halogen, a precursor or a large ligand, or was on Mo or a silicide.", "In all 26 whole reactions that were checked against tabulated enthalpies (of metal halides, carbonyls and RuO₄), all four methods put the way from the gaseous precursor to the film too far uphill, by a mean 1.6 to 1.9 eV a molecule (47% to 57% of the mean size). Their spread doesn't show this error, and how it's shared among the steps is unknown.", "That check is of clean faces. Among spectators only two values were checked, water's binding among O on Ru and CO's barrier to burning among O on Rh (with 0.44 of a layer, against the measured 0.5), and the mean absolute error was 0.18 eV (20% of the mean size) in rev-vdW-DF2, 0.33 (37%) in r²SCAN+rVV10, 0.18 (21%) in optB88-vdW and 0.27 (30%) in RPBE. These are too few for a pass.", "A lower arrangement may exist. A fragment that is no step's reactant has seldom had such a start.", "Of 161 random states and tops on covered faces, a search twice as long from another seed found one lower by over 0.1 eV for 29 (18%), by 1.12 eV at most, and only a higher one for 25. It found one for 1 of the 2 that had none.", "In 14 random cases with no spin in the narrower cells, VASP's r²SCAN+rVV10 gave the saddles' heights over their two ends within 0.008 eV of this program's on average (1.0% of their mean size), and 0.04 eV at worst."], "outcome": "The top is a saddle that was converged on DFT's forces, with a negative curvature along its mode. DFT relaxations from its two sides gave the structures before and after it. Those could stop at 0.05 eV/Å, so either may be a shelf and no true minimum.", "top_above_the_reactants_eV": {"covered": {"rev-vdW-DF2": 0.21, "r²SCAN+rVV10": 0.26, "optB88-vdW": 0.18, "RPBE": 0.06, "range": "0.20 eV, 113% of their mean size (0.08 eV without RPBE)"}}, "top_above_the_free_molecule_eV": {"covered": {"rev-vdW-DF2": -5.32, "r²SCAN+rVV10": -5.43, "optB88-vdW": -5.33, "RPBE": -3.59, "range": "1.84 eV, 37% of their mean size (0.11 eV without RPBE)", "signs": "agree"}, "clean": {"rev-vdW-DF2": -0.32, "r²SCAN+rVV10": -0.29, "optB88-vdW": -0.34, "RPBE": 0.98}}, "rise_of_the_top_from_the_clean_face_eV": {"rev-vdW-DF2": -5.0, "r²SCAN+rVV10": -5.15, "optB88-vdW": -4.99, "RPBE": -4.57, "range": "0.58 eV, 12% of their mean size (0.16 eV without RPBE)", "signs": "agree"}, "rates": {"about": "By transition-state theory, at kT/h over the highest in free energy of the top and the two sides, with no tunnelling, diffusion or count of equivalent paths. Where two fragments meet, a constant is per site, and is to be multiplied by both coverages. The adsorbate's atoms vibrate harmonically on a rigid slab, with imaginary modes and those under 50 cm⁻¹ raised to that, which understates the entropy of what is loosely bound. They leave out the layer's own vibrations and the entropy of its arrangements. The products apart have no energy here, so no rise to them is counted.", "°C": [200, 300, 400], "forward": {"rev-vdW-DF2_zero_point_change_to_the_top_eV": -0.02, "rev-vdW-DF2_prefactor_over_the_top_at_300_°C_per_s": "6.0e+12", "log10_rate_constant_per_s": {"rev-vdW-DF2": [10.7, 11.1, 11.4], "r²SCAN+rVV10": [10.2, 10.6, 11.0], "optB88-vdW": [11.0, 11.3, 11.6], "RPBE": [12.3, 12.4, 12.5], "range": [2.1, 1.8, 1.5], "range_without_RPBE": [0.8, 0.7, 0.6]}}, "from_the_gas": {"about": "Of an ideal gas that is trapped at every collision, and then either leaves or takes this step, on 15 sites a nm².", "collisions_per_site_and_s_at_10_Pa": [6200.0, 5600.0, 5200.0], "log10_chance_per_collision": {"rev-vdW-DF2": [0.0, 0.0, 0.0], "r²SCAN+rVV10": [0.0, 0.0, 0.0], "optB88-vdW": [0.0, 0.0, 0.0], "RPBE": [0.0, 0.0, 0.0], "range": [0.0, 0.0, 0.0], "range_without_RPBE": [0.0, 0.0, 0.0]}}}, "in_rev-vdW-DF2": {"apart": {"Ti(CH3)Cl3*": "Ti to 6 Ti; C to 1 Ti; Cl to 2 Ti (×2); Cl to 4 Ti", "Cl*": "Cl to 2 Ti"}, "along_the_path": {"before": {"eV_against_the_top_on_the_structures_mesh": -0.19, "parting_Ti1–Cl8_Å": 2.68, "bonded": "Ti to 6 Ti; C to 1 Ti; Cl to 2 Ti (×2); Cl to 4 Ti"}, "top": {"eV_against_the_top_on_the_structures_mesh": 0.0, "parting_Ti1–Cl8_Å": 3.44, "bonded": "Ti to 6 Ti; C to 1 Ti; Cl to 2 Ti (×3)"}, "after": {"eV_against_the_top_on_the_structures_mesh": -0.49, "parting_Ti1–Cl8_Å": 5.32, "bonded": "Ti to 6 Ti; C to 1 Ti; Cl to 2 Ti (×3)"}}, "at_the_top": {"bonds_to_the_slab_Å": {"Ti1–Ti(l)": [2.67, 2.75, 2.9, 2.93, 3.2, 3.22], "C2–Ti(l)": [2.17], "Cl6–Ti(l)": [2.52, 2.59], "Cl7–Ti(l)": [2.42, 2.61], "Cl8–Ti(l)": [2.45, 2.56]}, "own_bonds_Å": {"Ti1–C2": 2.33, "C2–H3": 1.1, "C2–H4": 1.11, "C2–H5": 1.12, "Ti1–Cl6": 2.5, "Ti1–Cl7": 2.46}, "bader_charge_e": -2.07, "bader_charges_e": {"Ti1": 0.81, "C2": -0.57, "H3": 0.02, "H4": -0.01, "H5": -0.03, "Cl6": -0.77, "Cl7": -0.75, "Cl8": -0.77}, "work_function_eV": {"the_layer_alone": 3.52, "with_it": 3.63}, "moment_of_the_cell_μB": {"the_layer_alone": 4.54, "with_it": 1.0}, "wavenumbers_cm-1": "79i 95 108 111 115 144 146 159 166 200 206 217 233 253 281 368 489 546 1128 1368 1377 2788 2868 2976", "structure_Å": "Ti1 0.00 0.00 3.28; C2 -1.73 0.83 4.60; H3 -1.06 0.68 5.46; H4 -2.65 0.24 4.80; H5 -2.00 1.92 4.62; Cl6 1.61 1.73 4.09; Cl7 -0.78 -2.18 4.10; Cl8 3.14 -1.31 3.84; Ti(l) 0.99 1.87 1.65; Ti(l) -1.95 -2.08 1.77; Ti(l) -2.44 1.04 2.56; Ti(l) 0.79 -2.98 2.44; Ti(l) -0.93 0.19 0.54; Ti(l) 1.77 -0.76 1.07; Ti(l) 3.49 0.87 2.54; Ti(l) 3.94 -2.13 1.68"}}, "doubts": ["Some of these results are doubtful; see the notes after them."], "notes_on_the_results": {"doubts": ["Ti(CH3)Cl3* had the program's warning on its electronic state: changed order.", "On PET-MAD 60 of 112 starts of Ti(CH3)Cl3* broke up, so it may split as it lands. Its state is only the lowest that stayed whole.", "Cl* had the program's warning on its electronic state: changed order.", "The top had the program's warning on its electronic state: changed order."]}, "run_times": ["a search for a fragment's layers with the learned potential PET-MAD (104 atoms): 3,936 s on 16 vCPUs (AMD EPYC).", "anneals by molecular dynamics, and relaxations with a learned potential, and not DFT (96 atoms): 111 s on one shared H100.", "relaxations with a learned potential, and not DFT (96 atoms): 1 s on one shared H100.", "rev-vdW-DF2 relaxation of a slab in our DFT code, 5 runs (96 atoms): 168 to 412 s each on 16 vCPUs (AMD EPYC).", "rev-vdW-DF2 single point on a slab in our DFT code, with a search for lower electronic states, 3 runs (96 atoms): 204 to 1,617 s each on 16 vCPUs (AMD EPYC, Intel Xeon).", "a search for a fragment's poses with the learned potential PET-MAD (104 atoms): 2,178 s on 16 vCPUs (Intel Xeon).", "a search for a step's saddles with the learned potential PET-MAD (104 atoms): 575 s on 16 vCPUs (AMD EPYC).", "rev-vdW-DF2 search for a saddle and its ends in our DFT code, with the learned potential PET-MAD choosing the steps (104 atoms): 2,548 s on 16 vCPUs (Intel Xeon).", "r²SCAN+rVV10 single point on a slab in our DFT code, with a search for lower electronic states (96 atoms): 794 s on 16 vCPUs (Intel Xeon).", "optB88-vdW single point on a slab in our DFT code, with a search for lower electronic states (96 atoms): 272 s on 16 vCPUs (AMD EPYC).", "RPBE single point on a slab in our DFT code, with a search for lower electronic states (96 atoms): 392 s on 16 vCPUs (Intel Xeon).", "rev-vdW-DF2 single point on a slab in our DFT code, with a search for lower electronic states (104 atoms): 416 s on 32 vCPUs (AMD EPYC).", "r²SCAN+rVV10 single point on a slab in our DFT code, with a search for lower electronic states (104 atoms): 773 s on 32 vCPUs (AMD EPYC).", "optB88-vdW single point on a slab in our DFT code, with a search for lower electronic states (104 atoms): 427 s on 32 vCPUs (Intel Xeon).", "RPBE single point on a slab in our DFT code, with a search for lower electronic states (104 atoms): 297 s on 32 vCPUs (AMD EPYC).", "rev-vdW-DF2 force constants of an adsorbate by finite differences in our DFT code, 2 runs (104 atoms): 1,079 to 1,245 s each on 16 vCPUs (Intel Xeon)."]}